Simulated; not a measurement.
{"material": "NiZn on c-BN(001)", "family": "contacts to nitride semiconductors", "design": {"semiconductor": "c-BN", "face": "(001)", "contact": "NiZn"}, "name": "NiZn on c-BN(001)", "semiconductor": "c-BN", "semiconductor_face": "(001)", "contact": "NiZn", "contact_structure": "relaxed from COD 1538139", "contact_space_group": "P4/mmm", "spin": "none, so any magnetic order is left out", "terminating_element": null, "segregated_element": null, "method": "Periodic cells of alternating semiconductor and contact, each with two interfaces and its own orientation of the contact, which takes the strain. The learned potential PET-MAD chose each cell's endings and arrangement. Our DFT code then relaxed all but the semiconductor's middle in r²SCAN (PAW, 480 eV). A barrier joins r²SCAN's Fermi level to the bulk's HSE06 band edges through the electrostatic potential in that middle, with spin–orbit coupling in the valence edge. It and the interface energy are means of the cell's two interfaces. The interface energy is against the bulk semiconductor and the strained contact, whose strain energy is the learned potential's, at the chemical potentials given, which are in the middle of any range that is left free, and against the pure element for any added atoms. That with no reservoir has each cell at the potentials that favour it least, of those that the two crystals allow. A relaxation has settled once its forces are under 0.12 eV/Å and the next step promises under 0.03 eV, or once they are under 0.35 eV/Å and two steps have gained under 0.03 eV.", "check_against_measurements": {"summary": "This method failed its comparison with measurements on such contacts. Against published electron barriers of 13 contacts on GaN and AlN, it was 1.16 eV off (root mean square), though studies of n-type and p-type layers differ by more than that among themselves. Within one study, the difference between two contacts was 1.00 eV off, which is worse than the 0.42 eV of predicting none. AlGaN₂, BN, most compounds and interface energies are unchecked. That comparison came before the search was made to favour stoichiometric faces, and a rerun of most of its cases was still worse than predicting none. The calculated gaps of GaN and AlN are 3.15 and 5.61 eV, against a measured 3.43 (Liu et al., MRS Proceedings) and 6.02 (Physical Review B 82, 075208, 2010). So these values are this method's, and aren't known to be a real contact's.", "properties": {}}, "notes": ["every interface is clean and at 0 K; the search lets the outer 3 to 4 Å of each crystal mix, which for a reactive metal can take up most or all of the contact, as that may be only 11 Å thick", "the search is short and can miss the lowest arrangement, and the barriers have no image lowering or band bending", "the k-mesh is shifted to leave out the zone's centre, so states at a band's very edge aren't sampled; a negative barrier means that the Fermi level lies in the band, and its size is rough", "VASP supplied the band edges' small steps from the k-mesh to the true extrema, and the spin–orbit shift", "in choosing the cells, any more or less N than a stoichiometric face has was priced at whichever end of the semiconductor's range of chemical potentials favours it least"], "electron_barrier_eV": 3.69, "hole_barrier_eV": 2.09, "hse06_band_gap_eV": 5.78, "interface_energy_J_per_m2": 4.63, "interface_energy_with_no_reservoir_J_per_m2": 4.86, "values_are": "means over the cells", "cells_without_a_result": 0, "barrier_standard_error_eV": 0.2, "barrier_standard_error_is": "from these cells' scatter", "chemical_potentials_against_the_elements_eV": {"B": -1.32, "N": -1.32, "Ni": -0.25, "Zn": -0.25}, "cells": [{"contact_face": "(001)", "contact_strains_percent": [-5.0, -5.0], "area_angstrom2": 26.1, "formula": "B40N40Ni16Zn16", "electron_barrier_eV": 3.28, "hole_barrier_eV": 2.5, "interface_energy_J_per_m2": 4.5, "rough_electron_barriers_at_the_semiconductors_upper_and_lower_faces_from_the_field_in_its_middle_eV": [2.91, 3.66], "k_mesh": [6, 6, 1], "largest_force_eV_per_angstrom": 0.221, "relaxation_settled": true, "thickest_mixed_layer_angstrom": 0.0, "contact_atoms": 32, "contact_atoms_over_3.6_angstrom_from_the_semiconductors": 20, "structure_from_the_learned_potential": {"lattice_angstrom": [[5.11, 0.0, 0.0], [0.0, 5.11, 0.0], [2.561, 2.248, 32.861]], "species": ["Zn", "Zn", "Zn", "Zn", "Ni", "Ni", "Ni", "Ni", "N", "N", "B", "B", "B", "B", "N", "N", "N", "N", "B", "B", "B", "B", "N", "N", "N", "N", "B", "B", "B", "B", "N", "N", "N", "N", "B", "B", "B", "B", "N", "N", "N", "N", "B", "B", "B", "B", "N", "N", "N", "N", "B", "B", "B", "B", "N", "N", "N", "N", "B", "B", "B", "B", "N", "N", "N", "N", "B", "B", "B", "B", "N", "N", "N", "N", "B", "B", "B", "B", "N", "N", "N", "N", "B", "B", "B", "B", "N", "N", "Zn", "Zn", "Zn", "Zn", "Ni", "Ni", "Ni", "Ni", "Zn", "Zn", "Zn", "Zn", "Ni", "Ni", "Ni", "Ni", "Zn", "Zn", "Zn", "Zn", "Ni", "Ni", "Ni", "Ni"], "cartesian_positions_angstrom": [[1.278, 1.622, -12.971], [3.834, 1.622, -12.971], [1.278, 4.094, -12.848], [3.834, 4.094, -12.849], [5.111, 0.401, -11.306], [2.556, 0.401, -11.308], [5.108, 3.26, -10.56], [2.553, 3.26, -10.56], [-0.0, 1.471, -9.823], [2.558, 1.47, -9.827], [3.832, 1.334, -9.028], [1.28, 1.329, -9.032], [3.83, 3.788, -9.007], [1.276, 3.787, -9.008], [3.826, 5.089, -8.166], [1.276, 5.087, -8.167], [3.829, 2.578, -8.048], [1.274, 2.573, -8.054], [2.552, 5.098, -7.235], [5.108, 5.096, -7.238], [5.109, 2.562, -7.176], [2.55, 2.564, -7.176], [-0.005, 1.261, -6.32], [2.548, 1.264, -6.325], [2.55, 3.843, -6.302], [-0.004, 3.841, -6.304], [3.825, 1.266, -5.411], [1.276, 1.265, -5.408], [3.83, 3.839, -5.398], [1.272, 3.838, -5.396], [3.831, 2.549, -4.523], [1.275, 2.548, -4.519], [1.278, -0.0, -4.501], [3.832, -0.0, -4.506], [2.556, 2.554, -3.611], [2.558, 0.001, -3.597], [5.107, 2.555, -3.611], [5.109, 0.0, -3.597], [2.555, 3.832, -2.71], [2.555, 1.278, -2.71], [5.11, 3.832, -2.71], [5.11, 1.278, -2.71], [3.832, 1.278, -1.807], [3.832, 3.832, -1.807], [1.278, 1.278, -1.807], [1.278, 3.832, -1.807], [3.832, 2.555, -0.903], [3.832, 5.11, -0.903], [1.278, 2.555, -0.903], [1.278, 5.11, -0.903], [0.0, 0.0, 0.0], [0.0, 2.555, 0.0], [2.555, 0.0, 0.0], [2.555, 2.555, 0.0], [0.0, 1.278, 0.903], [0.0, 3.832, 0.903], [2.555, 1.278, 0.903], [2.555, 3.832, 0.903], [1.278, 3.832, 1.807], [1.278, 1.278, 1.807], [3.832, 3.832, 1.807], [3.832, 1.278, 1.807], [1.278, 5.11, 2.71], [1.278, 2.555, 2.71], [3.832, 5.11, 2.71], [3.832, 2.555, 2.71], [2.555, 2.557, 3.607], [2.555, -0.005, 3.606], [0.001, 2.56, 3.604], [0.001, -0.014, 3.605], [5.112, 1.273, 4.505], [2.554, 1.275, 4.505], [2.558, 3.832, 4.519], [5.111, 3.826, 4.534], [1.258, 1.275, 5.385], [3.855, 1.277, 5.383], [1.294, 3.83, 5.432], [3.821, 3.834, 5.436], [1.286, 5.093, 6.328], [3.832, 5.099, 6.331], [3.827, 2.568, 6.33], [1.286, 2.567, 6.328], [2.558, 0.418, 6.961], [2.556, 2.128, 6.959], [5.113, 2.551, 7.344], [0.005, 5.109, 7.346], [5.117, 1.275, 8.134], [5.112, 3.829, 8.138], [3.809, 1.273, 9.638], [1.307, 1.275, 9.643], [3.824, 3.829, 9.667], [1.289, 3.83, 9.672], [2.56, 2.546, 11.314], [2.56, 5.11, 11.312], [5.113, 5.114, 11.421], [5.113, 2.542, 11.423], [1.298, 1.272, 13.096], [1.296, 3.831, 13.083], [3.821, 1.272, 13.097], [3.822, 3.831, 13.084], [5.115, 5.098, 14.8], [5.115, 2.555, 14.787], [2.56, 5.098, 14.818], [2.56, 2.555, 14.804], [1.281, 1.28, 16.512], [1.281, 3.821, 16.534], [3.84, 1.28, 16.512], [3.84, 3.821, 16.534], [5.116, 5.127, 18.228], [5.117, 2.524, 18.261], [2.562, 5.127, 18.227], [2.562, 2.524, 18.26]]}, "structure_relaxed_in_r2scan": {"lattice_angstrom": [[5.11, 0.0, 0.0], [0.0, 5.11, 0.0], [2.556, 2.25, 32.89]], "species": ["Zn", "Zn", "Zn", "Zn", "Ni", "Ni", "Ni", "Ni", "N", "N", "B", "B", "B", "B", "N", "N", "N", "N", "B", "B", "B", "B", "N", "N", "N", "N", "B", "B", "B", "B", "N", "N", "N", "N", "B", "B", "B", "B", "N", "N", "N", "N", "B", "B", "B", "B", "N", "N", "N", "N", "B", "B", "B", "B", "N", "N", "N", "N", "B", "B", "B", "B", "N", "N", "N", "N", "B", "B", "B", "B", "N", "N", "N", "N", "B", "B", "B", "B", "N", "N", "N", "N", "B", "B", "B", "B", "N", "N", "Zn", "Zn", "Zn", "Zn", "Ni", "Ni", "Ni", "Ni", "Zn", "Zn", "Zn", "Zn", "Ni", "Ni", "Ni", "Ni", "Zn", "Zn", "Zn", "Zn", "Ni", "Ni", "Ni", "Ni"], "cartesian_positions_angstrom": [[1.275, 1.654, -12.951], [3.831, 1.654, -12.951], [1.273, 4.118, -12.873], [3.834, 4.118, -12.873], [5.108, 0.397, -11.324], [2.554, 0.392, -11.322], [5.11, 3.248, -10.593], [2.556, 3.25, -10.59], [-0.003, 1.456, -9.85], [2.556, 1.45, -9.848], [3.833, 1.325, -9.038], [1.276, 1.324, -9.044], [3.834, 3.777, -9.018], [1.278, 3.782, -9.02], [3.836, 5.082, -8.179], [1.286, 5.085, -8.179], [3.835, 2.568, -8.062], [1.28, 2.569, -8.071], [2.561, 5.089, -7.249], [5.116, 5.093, -7.255], [5.116, 2.557, -7.191], [2.555, 2.558, -7.19], [0.002, 1.258, -6.329], [2.558, 1.258, -6.324], [2.562, 3.836, -6.304], [0.004, 3.839, -6.312], [3.838, 1.262, -5.423], [1.278, 1.263, -5.425], [3.841, 3.837, -5.411], [1.28, 3.836, -5.413], [3.836, 2.548, -4.52], [1.283, 2.547, -4.52], [1.282, -0.001, -4.51], [3.837, -0.003, -4.507], [2.56, 2.554, -3.616], [2.558, 0.0, -3.61], [5.114, 2.553, -3.618], [5.115, 0.001, -3.611], [2.555, 3.832, -2.71], [2.555, 1.278, -2.71], [5.11, 3.832, -2.71], [5.11, 1.278, -2.71], [3.832, 1.278, -1.807], [3.832, 3.832, -1.807], [1.278, 1.278, -1.807], [1.278, 3.832, -1.807], [3.832, 2.555, -0.903], [3.832, 5.11, -0.903], [1.278, 2.555, -0.903], [1.278, 5.11, -0.903], [0.0, 0.0, 0.0], [0.0, 2.555, 0.0], [2.555, 0.0, 0.0], [2.555, 2.555, 0.0], [0.0, 1.278, 0.903], [0.0, 3.832, 0.903], [2.555, 1.278, 0.903], [2.555, 3.832, 0.903], [1.278, 3.832, 1.807], [1.278, 1.278, 1.807], [3.832, 3.832, 1.807], [3.832, 1.278, 1.807], [1.278, 5.11, 2.71], [1.278, 2.555, 2.71], [3.832, 5.11, 2.71], [3.832, 2.555, 2.71], [2.555, 2.562, 3.612], [2.556, -0.001, 3.612], [0.0, 2.562, 3.612], [-0.0, -0.011, 3.611], [5.112, 1.275, 4.505], [2.557, 1.28, 4.507], [2.554, 3.836, 4.523], [5.111, 3.832, 4.532], [1.252, 1.282, 5.395], [3.862, 1.281, 5.396], [1.289, 3.836, 5.448], [3.822, 3.837, 5.445], [1.281, 5.111, 6.332], [3.831, 5.11, 6.331], [3.831, 2.566, 6.332], [1.28, 2.564, 6.333], [2.557, 0.435, 6.972], [2.556, 2.132, 6.962], [5.11, 2.553, 7.338], [-0.0, 5.124, 7.337], [5.107, 1.284, 8.138], [5.108, 3.838, 8.127], [3.808, 1.292, 9.633], [1.298, 1.292, 9.632], [3.813, 3.85, 9.633], [1.294, 3.85, 9.633], [2.553, 2.57, 11.298], [2.553, 5.128, 11.297], [5.108, 5.13, 11.41], [5.108, 2.572, 11.409], [1.294, 1.294, 13.087], [1.294, 3.852, 13.088], [3.813, 1.294, 13.087], [3.813, 3.852, 13.088], [5.109, 5.128, 14.8], [5.109, 2.573, 14.786], [2.554, 5.128, 14.831], [2.554, 2.575, 14.814], [1.272, 1.304, 16.535], [1.271, 3.843, 16.536], [3.836, 1.304, 16.535], [3.837, 3.843, 16.536], [5.109, 5.138, 18.251], [5.109, 2.563, 18.293], [2.554, 5.134, 18.242], [2.554, 2.564, 18.282]]}}, {"contact_face": "(100)", "contact_strains_percent": [4.9, -3.5], "area_angstrom2": 52.2, "formula": "B72N72Ni31Zn28", "electron_barrier_eV": 3.91, "hole_barrier_eV": 1.88, "interface_energy_J_per_m2": 4.73, "k_mesh": [4, 4, 1], "largest_force_eV_per_angstrom": 0.182, "relaxation_settled": true, "thickest_mixed_layer_angstrom": 0.0, "contact_atoms": 59, "contact_atoms_over_3.6_angstrom_from_the_semiconductors": 33, "structure_from_the_learned_potential": {"lattice_angstrom": [[-5.11, 5.11, 0.0], [-2.555, -7.665, 0.0], [0.184, 2.765, 30.172]], "species": ["Ni", "Ni", "Ni", "Ni", "Ni", "Ni", "Zn", "Zn", "Zn", "Zn", "Zn", "Zn", "Ni", "Ni", "Ni", "Ni", "Zn", "Ni", "Ni", "Ni", "B", "B", "B", "B", "N", "N", "N", "N", "N", "N", "N", "N", "B", "B", "B", "B", "B", "B", "B", "B", "N", "N", "N", "N", "N", "N", "N", "N", "B", "B", "B", "B", "B", "B", "B", "B", "N", "N", "N", "N", "N", "N", "N", "N", "B", "B", "B", "B", "B", "B", "B", "B", "N", "N", "N", "N", "N", "N", "N", "N", "B", "B", "B", "B", "B", "B", "B", "B", "N", "N", "N", "N", "N", "N", "N", "N", "B", "B", "B", "B", "B", "B", "B", "B", "N", "N", "N", "N", "N", "N", "N", "N", "B", "B", "B", "B", "B", "B", "B", "B", "N", "N", "N", "N", "N", "N", "N", "N", "B", "B", "B", "B", "B", "B", "B", "B", "N", "N", "N", "N", "N", "N", "N", "N", "B", "B", "B", "B", "B", "B", "B", "B", "N", "N", "N", "N", "N", "N", "N", "N", "B", "B", "B", "B", "Ni", "Zn", "Zn", "Zn", "Ni", "Ni", "Ni", "Ni", "Ni", "Zn", "Zn", "Zn", "Zn", "Zn", "Zn", "Ni", "Ni", "Ni", "Ni", "Ni", "Ni", "Zn", "Zn", "Zn", "Zn", "Zn", "Zn", "Ni", "Ni", "Ni", "Ni", "Ni", "Ni", "Zn", "Zn", "Zn", "Zn", "Zn", "Zn"], "cartesian_positions_angstrom": [[-6.808, -1.143, -13.238], [-5.944, 1.162, -13.234], [-5.087, 3.804, -13.214], [-3.839, -2.566, -13.089], [-4.658, -5.09, -13.042], [-2.991, -0.037, -13.029], [-1.774, -2.244, -11.867], [-0.917, 0.58, -11.847], [-4.122, 1.904, -11.835], [-5.922, -2.832, -11.825], [-2.713, -4.624, -11.522], [-4.957, -0.45, -11.477], [-3.829, -2.551, -10.581], [-5.11, 3.738, -10.524], [-2.561, -0.561, -10.475], [-5.136, -4.519, -10.463], [-3.831, -6.376, -9.522], [-1.298, -3.859, -9.475], [-6.295, -1.249, -9.467], [-3.849, 1.296, -9.459], [-3.746, -1.243, -8.952], [-3.859, 3.797, -8.944], [-3.922, -3.804, -8.936], [-1.23, -1.271, -8.929], [-6.394, 0.007, -8.14], [-6.379, -2.611, -8.123], [-1.287, -2.514, -8.109], [-3.836, -2.526, -8.128], [-3.829, -0.052, -8.1], [-3.835, -4.994, -8.088], [-3.841, 2.596, -8.068], [-1.272, -0.069, -8.061], [-2.553, -5.092, -7.246], [-5.119, 0.008, -7.245], [-5.108, 5.112, -7.225], [-2.537, 0.007, -7.212], [-5.114, 2.541, -7.215], [-2.559, 2.561, -7.212], [-5.13, -2.548, -7.209], [-2.541, -2.556, -7.2], [-2.554, -6.378, -6.329], [-5.114, 1.276, -6.315], [-5.119, -1.277, -6.317], [-2.546, -3.827, -6.305], [-2.553, 1.283, -6.316], [-2.564, -1.276, -6.294], [-5.11, 3.827, -6.293], [-5.106, -3.819, -6.298], [-6.394, -1.27, -5.42], [-6.386, 1.273, -5.417], [-3.832, 1.289, -5.416], [-3.828, -6.386, -5.425], [-3.836, -1.275, -5.409], [-1.278, -1.278, -5.405], [-3.829, -3.83, -5.409], [-3.83, 3.838, -5.402], [-6.393, 0.003, -4.507], [-3.836, 0.006, -4.512], [-3.825, 2.56, -4.5], [-1.279, 0.003, -4.511], [-3.83, -5.112, -4.515], [-6.391, -2.544, -4.503], [-1.281, -2.561, -4.507], [-3.83, -2.551, -4.506], [-2.56, -5.111, -3.61], [-2.554, -2.556, -3.605], [-2.554, 0.002, -3.613], [-5.11, -2.554, -3.611], [-5.111, -0.001, -3.61], [-5.108, 2.554, -3.613], [-0.001, 0.004, -3.613], [-5.102, -5.11, -3.611], [-2.555, -3.832, -2.71], [-2.555, -1.278, -2.71], [-2.555, 1.278, -2.71], [-5.11, -1.278, -2.71], [-5.11, 1.278, -2.71], [-5.11, 3.832, -2.71], [-2.555, -6.387, -2.71], [-5.11, -3.832, -2.71], [-6.387, -1.278, -1.807], [-1.278, -3.832, -1.807], [-1.278, -1.278, -1.807], [-3.832, -3.832, -1.807], [-3.832, -1.278, -1.807], [-3.832, 1.278, -1.807], [-6.387, -3.832, -1.807], [-1.278, 1.278, -1.807], [-6.387, 0.0, -0.903], [-1.278, -2.555, -0.903], [-1.278, 0.0, -0.903], [-3.832, -2.555, -0.903], [-3.832, 0.0, -0.903], [-3.832, 2.555, -0.903], [-6.387, -2.555, -0.903], [-3.832, -5.11, -0.903], [-5.11, -2.555, 0.0], [-5.11, 0.0, 0.0], [-5.11, 2.555, 0.0], [-2.555, -5.11, 0.0], [-2.555, -2.555, 0.0], [-2.555, 0.0, 0.0], [-5.11, -5.11, 0.0], [0.0, 0.0, 0.0], [-5.11, -1.278, 0.903], [-5.11, 1.278, 0.903], [-5.11, 3.832, 0.903], [-2.555, -3.832, 0.903], [-2.555, -1.278, 0.903], [-2.555, 1.278, 0.903], [-5.11, -3.832, 0.903], [-2.555, -6.387, 0.903], [-3.832, -3.832, 1.807], [-3.832, -1.278, 1.807], [-3.832, 1.278, 1.807], [-6.387, -1.278, 1.807], [-1.278, -3.832, 1.807], [-1.278, -1.278, 1.807], [-1.278, 1.278, 1.807], [-6.387, -3.832, 1.807], [-3.832, -2.555, 2.71], [-3.832, 0.0, 2.71], [-3.832, 2.555, 2.71], [-6.387, 0.0, 2.71], [-1.278, -2.555, 2.71], [-1.278, 0.0, 2.71], [-3.832, -5.11, 2.71], [-6.387, -2.555, 2.71], [-2.555, -5.101, 3.61], [-2.555, -2.555, 3.61], [-2.549, -0.009, 3.611], [-5.115, -2.557, 3.614], [-5.113, 0.007, 3.614], [-5.104, 2.548, 3.62], [0.005, -0.014, 3.608], [-2.558, 2.556, 3.604], [-2.536, 1.281, 4.498], [-2.565, -3.821, 4.501], [-2.552, -6.404, 4.5], [-2.554, -1.286, 4.508], [-5.104, 1.272, 4.517], [-5.118, -3.84, 4.509], [-5.122, -1.269, 4.51], [-5.091, 3.828, 4.526], [-3.822, -6.377, 5.393], [-6.393, -1.259, 5.402], [-3.834, -1.269, 5.416], [-3.842, -3.824, 5.42], [-3.827, 1.283, 5.437], [-1.261, -1.315, 5.442], [-1.285, -3.808, 5.447], [-3.813, 3.792, 5.465], [-6.468, -0.003, 6.266], [-3.956, -2.553, 6.263], [-1.274, -2.554, 6.266], [-3.736, -0.004, 6.267], [-3.769, -5.103, 6.312], [-3.743, 2.525, 6.323], [-1.257, 0.024, 6.344], [-6.417, -2.569, 6.406], [-2.546, -5.249, 7.111], [-2.552, 0.166, 7.114], [-5.112, -2.524, 7.147], [-2.589, -7.522, 7.255], [-2.45, 2.202, 7.695], [-2.59, -2.324, 7.724], [-5.038, 2.523, 7.762], [-5.212, -0.17, 7.757], [-2.48, -6.159, 8.84], [-3.264, 0.063, 8.987], [-4.602, -2.203, 9.016], [-0.842, -0.776, 9.02], [-1.535, -3.83, 9.216], [-3.686, -4.219, 10.109], [-4.528, 2.069, 10.179], [-6.448, -3.032, 10.183], [-5.491, -0.457, 10.345], [-2.575, -1.815, 10.363], [-1.752, 1.027, 10.398], [-2.832, 2.828, 11.74], [-2.352, -6.115, 11.6], [-3.613, 0.186, 11.704], [-0.642, -1.107, 11.622], [-4.539, -2.372, 11.672], [-1.491, -3.648, 11.65], [-6.476, -2.939, 13.002], [-3.396, -4.265, 12.983], [-4.735, 2.121, 13.0], [-1.668, 0.827, 13.003], [-5.574, -0.423, 13.009], [-2.552, -1.732, 12.994], [-2.78, 2.768, 14.311], [-2.363, -6.163, 14.372], [-3.63, 0.203, 14.307], [-0.662, -1.096, 14.385], [-4.503, -2.353, 14.297], [-1.518, -3.616, 14.381], [-6.349, -3.017, 15.702], [-3.484, -4.239, 15.71], [-4.622, 2.071, 15.698], [-1.76, 0.858, 15.689], [-5.518, -0.444, 15.689], [-2.658, -1.66, 15.695]]}, "structure_relaxed_in_r2scan": {"lattice_angstrom": [[-5.11, 5.11, 0.0], [-2.555, -7.665, 0.0], [0.135, 2.837, 30.244]], "species": ["Ni", "Ni", "Ni", "Ni", "Ni", "Ni", "Zn", "Zn", "Zn", "Zn", "Zn", "Zn", "Ni", "Ni", "Ni", "Ni", "Zn", "Ni", "Ni", "Ni", "B", "B", "B", "B", "N", "N", "N", "N", "N", "N", "N", "N", "B", "B", "B", "B", "B", "B", "B", "B", "N", "N", "N", "N", "N", "N", "N", "N", "B", "B", "B", "B", "B", "B", "B", "B", "N", "N", "N", "N", "N", "N", "N", "N", "B", "B", "B", "B", "B", "B", "B", "B", "N", "N", "N", "N", "N", "N", "N", "N", "B", "B", "B", "B", "B", "B", "B", "B", "N", "N", "N", "N", "N", "N", "N", "N", "B", "B", "B", "B", "B", "B", "B", "B", "N", "N", "N", "N", "N", "N", "N", "N", "B", "B", "B", "B", "B", "B", "B", "B", "N", "N", "N", "N", "N", "N", "N", "N", "B", "B", "B", "B", "B", "B", "B", "B", "N", "N", "N", "N", "N", "N", "N", "N", "B", "B", "B", "B", "B", "B", "B", "B", "N", "N", "N", "N", "N", "N", "N", "N", "B", "B", "B", "B", "Ni", "Zn", "Zn", "Zn", "Ni", "Ni", "Ni", "Ni", "Ni", "Zn", "Zn", "Zn", "Zn", "Zn", "Zn", "Ni", "Ni", "Ni", "Ni", "Ni", "Ni", "Zn", "Zn", "Zn", "Zn", "Zn", "Zn", "Ni", "Ni", "Ni", "Ni", "Ni", "Ni", "Zn", "Zn", "Zn", "Zn", "Zn", "Zn"], "cartesian_positions_angstrom": [[-6.778, -1.192, -13.279], [-5.891, 1.106, -13.274], [-5.042, 3.763, -13.252], [-3.789, -2.642, -13.122], [-4.6, -5.129, -13.05], [-2.975, -0.099, -13.039], [-1.726, -2.283, -11.914], [-0.895, 0.542, -11.884], [-4.077, 1.877, -11.852], [-5.882, -2.863, -11.863], [-2.61, -4.697, -11.505], [-4.978, -0.461, -11.461], [-3.771, -2.583, -10.61], [-5.099, 3.733, -10.541], [-2.538, -0.604, -10.485], [-5.118, -4.51, -10.457], [-3.811, -6.393, -9.518], [-1.365, -3.848, -9.493], [-6.357, -1.242, -9.511], [-3.852, 1.285, -9.46], [-3.709, -1.25, -8.946], [-3.882, 3.801, -8.936], [-3.886, -3.794, -8.942], [-1.235, -1.288, -8.928], [-6.396, 0.004, -8.155], [-6.381, -2.609, -8.131], [-1.292, -2.518, -8.106], [-3.834, -2.524, -8.114], [-3.828, -0.057, -8.111], [-3.836, -4.996, -8.107], [-3.837, 2.592, -8.086], [-1.268, -0.077, -8.069], [-2.555, -5.098, -7.259], [-5.122, -0.0, -7.26], [-5.109, 5.106, -7.227], [-2.532, -0.001, -7.215], [-5.119, 2.541, -7.22], [-2.554, 2.565, -7.221], [-5.139, -2.541, -7.209], [-2.533, -2.55, -7.195], [-2.556, -6.381, -6.34], [-5.11, 1.27, -6.332], [-5.124, -1.272, -6.325], [-2.545, -3.825, -6.32], [-2.547, 1.283, -6.327], [-2.561, -1.28, -6.295], [-5.103, 3.826, -6.298], [-5.113, -3.82, -6.306], [-6.397, -1.271, -5.423], [-6.383, 1.276, -5.417], [-3.83, 1.275, -5.425], [-3.827, -6.38, -5.426], [-3.838, -1.281, -5.41], [-1.273, -1.277, -5.405], [-3.831, -3.83, -5.416], [-3.834, 3.833, -5.407], [-6.386, 0.001, -4.517], [-3.833, 0.002, -4.52], [-3.831, 2.552, -4.515], [-1.276, 0.007, -4.517], [-3.829, -5.107, -4.516], [-6.393, -2.55, -4.512], [-1.274, -2.557, -4.511], [-3.834, -2.559, -4.511], [-2.552, -5.11, -3.613], [-2.554, -2.555, -3.611], [-2.555, 0.001, -3.614], [-5.112, -2.554, -3.611], [-5.109, 0.001, -3.614], [-5.11, 2.553, -3.61], [-0.002, 0.002, -3.61], [-5.109, -5.112, -3.612], [-2.555, -3.832, -2.71], [-2.555, -1.278, -2.71], [-2.555, 1.278, -2.71], [-5.11, -1.278, -2.71], [-5.11, 1.278, -2.71], [-5.11, 3.832, -2.71], [-2.555, -6.387, -2.71], [-5.11, -3.832, -2.71], [-6.387, -1.278, -1.807], [-1.278, -3.832, -1.807], [-1.278, -1.278, -1.807], [-3.832, -3.832, -1.807], [-3.832, -1.278, -1.807], [-3.832, 1.278, -1.807], [-6.387, -3.832, -1.807], [-1.278, 1.278, -1.807], [-6.387, 0.0, -0.903], [-1.278, -2.555, -0.903], [-1.278, 0.0, -0.903], [-3.832, -2.555, -0.903], [-3.832, 0.0, -0.903], [-3.832, 2.555, -0.903], [-6.387, -2.555, -0.903], [-3.832, -5.11, -0.903], [-5.11, -2.555, 0.0], [-5.11, 0.0, 0.0], [-5.11, 2.555, 0.0], [-2.555, -5.11, 0.0], [-2.555, -2.555, 0.0], [-2.555, 0.0, 0.0], [-5.11, -5.11, 0.0], [0.0, 0.0, 0.0], [-5.11, -1.278, 0.903], [-5.11, 1.278, 0.903], [-5.11, 3.832, 0.903], [-2.555, -3.832, 0.903], [-2.555, -1.278, 0.903], [-2.555, 1.278, 0.903], [-5.11, -3.832, 0.903], [-2.555, -6.387, 0.903], [-3.832, -3.832, 1.807], [-3.832, -1.278, 1.807], [-3.832, 1.278, 1.807], [-6.387, -1.278, 1.807], [-1.278, -3.832, 1.807], [-1.278, -1.278, 1.807], [-1.278, 1.278, 1.807], [-6.387, -3.832, 1.807], [-3.832, -2.555, 2.71], [-3.832, 0.0, 2.71], [-3.832, 2.555, 2.71], [-6.387, 0.0, 2.71], [-1.278, -2.555, 2.71], [-1.278, 0.0, 2.71], [-3.832, -5.11, 2.71], [-6.387, -2.555, 2.71], [-2.555, -5.102, 3.606], [-2.556, -2.554, 3.613], [-2.553, -0.004, 3.611], [-5.113, -2.555, 3.611], [-5.112, 0.009, 3.617], [-5.109, 2.549, 3.622], [0.004, -0.012, 3.608], [-2.557, 2.556, 3.61], [-2.537, 1.279, 4.505], [-2.568, -3.824, 4.511], [-2.554, -6.4, 4.502], [-2.547, -1.283, 4.514], [-5.106, 1.275, 4.525], [-5.116, -3.832, 4.514], [-5.119, -1.27, 4.518], [-5.095, 3.828, 4.528], [-3.824, -6.378, 5.384], [-6.396, -1.261, 5.402], [-3.828, -1.27, 5.417], [-3.848, -3.813, 5.417], [-3.82, 1.275, 5.436], [-1.259, -1.315, 5.439], [-1.29, -3.809, 5.449], [-3.82, 3.795, 5.451], [-6.475, -0.007, 6.279], [-3.954, -2.554, 6.283], [-1.27, -2.55, 6.289], [-3.743, -0.006, 6.289], [-3.783, -5.094, 6.307], [-3.75, 2.528, 6.318], [-1.25, 0.023, 6.34], [-6.425, -2.577, 6.401], [-2.568, -5.262, 7.108], [-2.544, 0.158, 7.124], [-5.122, -2.527, 7.14], [-2.588, -7.554, 7.27], [-2.467, 2.265, 7.68], [-2.592, -2.303, 7.736], [-5.036, 2.521, 7.76], [-5.202, -0.165, 7.743], [-2.464, -6.163, 8.839], [-3.247, 0.054, 8.979], [-4.646, -2.243, 9.001], [-0.852, -0.76, 9.017], [-1.518, -3.846, 9.209], [-3.654, -4.237, 10.137], [-4.557, 2.085, 10.208], [-6.484, -3.006, 10.245], [-5.474, -0.46, 10.351], [-2.59, -1.822, 10.367], [-1.751, 1.019, 10.425], [-2.842, 2.849, 11.741], [-2.349, -6.099, 11.615], [-3.616, 0.201, 11.718], [-0.663, -1.102, 11.658], [-4.543, -2.391, 11.679], [-1.504, -3.643, 11.681], [-6.483, -2.93, 13.034], [-3.411, -4.26, 13.016], [-4.737, 2.125, 13.026], [-1.683, 0.841, 13.031], [-5.561, -0.416, 13.035], [-2.576, -1.718, 13.022], [-2.797, 2.784, 14.344], [-2.367, -6.146, 14.388], [-3.63, 0.219, 14.362], [-0.673, -1.081, 14.416], [-4.511, -2.349, 14.341], [-1.531, -3.607, 14.41], [-6.353, -3.002, 15.748], [-3.506, -4.221, 15.753], [-4.638, 2.082, 15.734], [-1.758, 0.88, 15.726], [-5.53, -0.431, 15.724], [-2.658, -1.648, 15.731]]}}, {"contact_face": "(001)", "contact_strains_percent": [6.2, 6.2], "area_angstrom2": 32.6, "formula": "B39N40Ni20Zn16", "electron_barrier_eV": 3.88, "hole_barrier_eV": 1.9, "interface_energy_J_per_m2": 4.68, "k_mesh": [6, 6, 1], "largest_force_eV_per_angstrom": 0.242, "relaxation_settled": true, "thickest_mixed_layer_angstrom": 0.0, "contact_atoms": 36, "contact_atoms_over_3.6_angstrom_from_the_semiconductors": 20, "structure_from_the_learned_potential": {"lattice_angstrom": [[2.555, 5.11, 0.0], [-5.11, 2.555, 0.0], [-1.913, 1.913, 27.467]], "species": ["Ni", "Ni", "Ni", "Ni", "Zn", "Zn", "Zn", "Zn", "Ni", "Ni", "Ni", "Ni", "B", "B", "N", "N", "N", "N", "N", "B", "B", "B", "B", "B", "N", "N", "N", "N", "N", "B", "B", "B", "B", "B", "N", "N", "N", "N", "N", "B", "B", "B", "B", "B", "N", "N", "N", "N", "N", "B", "B", "B", "B", "B", "N", "N", "N", "N", "N", "B", "B", "B", "B", "B", "N", "N", "N", "N", "N", "B", "B", "B", "B", "B", "N", "N", "N", "N", "N", "B", "B", "B", "B", "B", "N", "N", "N", "N", "N", "B", "B", "Ni", "Ni", "Ni", "Ni", "Zn", "Zn", "Zn", "Zn", "Ni", "Ni", "Ni", "Ni", "Zn", "Zn", "Zn", "Zn", "Ni", "Ni", "Ni", "Ni", "Zn", "Zn", "Zn", "Zn"], "cartesian_positions_angstrom": [[-3.219, 5.037, -10.981], [-4.436, 2.625, -10.997], [-1.905, 1.303, -10.816], [-0.66, 3.814, -10.8], [-1.411, 5.806, -9.56], [1.416, 4.424, -9.566], [-2.643, 3.24, -9.392], [0.081, 1.867, -9.398], [-2.099, 1.198, -8.24], [-0.45, 3.916, -8.24], [-2.872, 5.153, -7.654], [-4.794, 2.51, -7.65], [0.139, 2.519, -7.012], [-2.706, 2.588, -7.013], [-2.557, 6.387, -6.314], [-0.029, 3.769, -6.301], [-2.531, 1.342, -6.3], [0.026, 1.281, -6.283], [-2.586, 3.828, -6.286], [-1.273, 6.348, -5.455], [1.269, 3.872, -5.456], [-1.281, 1.268, -5.426], [-1.279, 3.841, -5.425], [-3.833, 3.833, -5.368], [-1.272, 5.107, -4.516], [1.272, 5.114, -4.517], [-1.277, 2.554, -4.5], [1.284, 2.567, -4.502], [-3.837, 2.544, -4.502], [0.001, 5.11, -3.613], [-2.553, 2.55, -3.608], [-2.552, 5.114, -3.611], [-0.0, -0.004, -3.611], [0.001, 2.561, -3.609], [0.0, 6.387, -2.71], [-2.555, 3.832, -2.71], [-2.555, 6.387, -2.71], [0.0, 1.278, -2.71], [0.0, 3.832, -2.71], [1.278, 3.832, -1.807], [-1.278, 1.278, -1.807], [-1.278, 3.832, -1.807], [-1.278, 6.387, -1.807], [-3.832, 3.832, -1.807], [1.278, 5.11, -0.903], [-1.278, 2.555, -0.903], [-1.278, 5.11, -0.903], [-3.832, 2.555, -0.903], [-3.832, 5.11, -0.903], [-2.555, 5.11, 0.0], [0.0, 0.0, 0.0], [0.0, 2.555, 0.0], [0.0, 5.11, 0.0], [-2.555, 2.555, 0.0], [-2.555, 6.387, 0.903], [0.0, 1.278, 0.903], [0.0, 3.832, 0.903], [0.0, 6.387, 0.903], [-2.555, 3.832, 0.903], [-1.278, 3.832, 1.807], [-1.278, 6.387, 1.807], [-3.832, 3.832, 1.807], [1.278, 3.832, 1.807], [-1.278, 1.278, 1.807], [-1.278, 5.11, 2.71], [-3.832, 2.555, 2.71], [-3.832, 5.11, 2.71], [1.278, 5.11, 2.71], [-1.278, 2.555, 2.71], [-0.005, 2.554, 3.608], [-0.003, 5.113, 3.612], [-2.554, 2.556, 3.613], [-2.55, 5.109, 3.612], [0.006, 0.003, 3.609], [-0.013, 3.838, 4.5], [-2.542, 6.384, 4.501], [0.0, 1.279, 4.501], [-2.549, 1.285, 4.517], [-2.56, 3.827, 4.517], [1.278, 3.832, 5.365], [-3.822, 3.831, 5.428], [-1.286, 1.279, 5.428], [-1.233, 6.394, 5.456], [-1.318, 3.827, 5.456], [1.276, 2.586, 6.284], [1.283, 5.08, 6.285], [-1.212, 2.53, 6.301], [-3.895, 2.581, 6.302], [-1.275, 5.11, 6.315], [0.037, 2.704, 7.011], [-2.589, 7.507, 7.012], [-2.508, 5.432, 7.653], [-0.043, 4.79, 7.656], [-3.75, 3.002, 8.239], [-1.356, 2.114, 8.243], [1.866, 5.03, 9.391], [0.701, 2.635, 9.388], [-0.681, 6.252, 9.563], [-1.876, 3.976, 9.563], [-1.242, 1.918, 10.798], [-3.86, 3.201, 10.814], [0.065, 4.422, 10.977], [-2.618, 5.792, 10.992], [0.612, 2.499, 12.348], [-1.923, 3.806, 12.296], [1.925, 5.178, 12.334], [-0.603, 6.403, 12.28], [-3.814, 3.151, 13.731], [-1.303, 1.927, 13.773], [-2.536, 5.776, 13.69], [-0.0, 4.474, 13.732], [0.701, 2.529, 15.114], [-1.961, 3.88, 15.132], [1.944, 5.093, 15.166], [-0.672, 6.379, 15.184]]}, "structure_relaxed_in_r2scan": {"lattice_angstrom": [[2.555, 5.11, 0.0], [-5.11, 2.555, 0.0], [-1.92, 1.9, 27.635]], "species": ["Ni", "Ni", "Ni", "Ni", "Zn", "Zn", "Zn", "Zn", "Ni", "Ni", "Ni", "Ni", "B", "B", "N", "N", "N", "N", "N", "B", "B", "B", "B", "B", "N", "N", "N", "N", "N", "B", "B", "B", "B", "B", "N", "N", "N", "N", "N", "B", "B", "B", "B", "B", "N", "N", "N", "N", "N", "B", "B", "B", "B", "B", "N", "N", "N", "N", "N", "B", "B", "B", "B", "B", "N", "N", "N", "N", "N", "B", "B", "B", "B", "B", "N", "N", "N", "N", "N", "B", "B", "B", "B", "B", "N", "N", "N", "N", "N", "B", "B", "Ni", "Ni", "Ni", "Ni", "Zn", "Zn", "Zn", "Zn", "Ni", "Ni", "Ni", "Ni", "Zn", "Zn", "Zn", "Zn", "Ni", "Ni", "Ni", "Ni", "Zn", "Zn", "Zn", "Zn"], "cartesian_positions_angstrom": [[-3.224, 5.032, -10.986], [-4.422, 2.641, -11.029], [-1.903, 1.329, -10.877], [-0.665, 3.809, -10.832], [-1.404, 5.833, -9.571], [1.413, 4.421, -9.58], [-2.653, 3.245, -9.374], [0.094, 1.871, -9.381], [-2.056, 1.181, -8.245], [-0.487, 3.944, -8.236], [-2.81, 5.173, -7.679], [-4.857, 2.499, -7.668], [0.167, 2.517, -7.025], [-2.721, 2.593, -7.024], [-2.555, 6.386, -6.31], [-0.031, 3.754, -6.314], [-2.523, 1.355, -6.317], [0.03, 1.287, -6.291], [-2.582, 3.826, -6.294], [-1.278, 6.35, -5.46], [1.278, 3.872, -5.458], [-1.277, 1.276, -5.427], [-1.278, 3.835, -5.424], [-3.83, 3.833, -5.37], [-1.274, 5.106, -4.526], [1.275, 5.118, -4.523], [-1.274, 2.555, -4.509], [1.283, 2.57, -4.505], [-3.831, 2.541, -4.504], [0.001, 5.11, -3.622], [-2.547, 2.549, -3.612], [-2.551, 5.113, -3.616], [-0.0, -0.003, -3.615], [-0.0, 2.561, -3.611], [0.0, 6.387, -2.71], [-2.555, 3.832, -2.71], [-2.555, 6.387, -2.71], [0.0, 1.278, -2.71], [0.0, 3.832, -2.71], [1.278, 3.832, -1.807], [-1.278, 1.278, -1.807], [-1.278, 3.832, -1.807], [-1.278, 6.387, -1.807], [-3.832, 3.832, -1.807], [1.278, 5.11, -0.903], [-1.278, 2.555, -0.903], [-1.278, 5.11, -0.903], [-3.832, 2.555, -0.903], [-3.832, 5.11, -0.903], [-2.555, 5.11, 0.0], [0.0, 0.0, 0.0], [0.0, 2.555, 0.0], [0.0, 5.11, 0.0], [-2.555, 2.555, 0.0], [-2.555, 6.387, 0.903], [0.0, 1.278, 0.903], [0.0, 3.832, 0.903], [0.0, 6.387, 0.903], [-2.555, 3.832, 0.903], [-1.278, 3.832, 1.807], [-1.278, 6.387, 1.807], [-3.832, 3.832, 1.807], [1.278, 3.832, 1.807], [-1.278, 1.278, 1.807], [-1.278, 5.11, 2.71], [-3.832, 2.555, 2.71], [-3.832, 5.11, 2.71], [1.278, 5.11, 2.71], [-1.278, 2.555, 2.71], [-0.005, 2.549, 3.609], [-0.003, 5.113, 3.612], [-2.555, 2.554, 3.622], [-2.552, 5.106, 3.614], [0.006, 0.002, 3.61], [-0.015, 3.834, 4.497], [-2.545, 6.385, 4.501], [-0.002, 1.275, 4.504], [-2.546, 1.28, 4.524], [-2.568, 3.828, 4.525], [1.273, 3.832, 5.365], [-3.836, 3.827, 5.425], [-1.277, 1.276, 5.425], [-1.241, 6.382, 5.452], [-1.316, 3.832, 5.449], [1.269, 2.582, 6.283], [1.287, 5.078, 6.288], [-1.199, 2.528, 6.305], [-3.909, 2.579, 6.311], [-1.275, 5.106, 6.304], [0.039, 2.72, 7.016], [-2.593, 7.497, 7.017], [-2.494, 5.366, 7.658], [-0.062, 4.843, 7.672], [-3.728, 3.047, 8.234], [-1.382, 2.056, 8.226], [1.87, 5.008, 9.366], [0.688, 2.648, 9.359], [-0.71, 6.259, 9.562], [-1.856, 3.96, 9.555], [-1.234, 1.9, 10.821], [-3.869, 3.219, 10.856], [0.072, 4.422, 10.971], [-2.636, 5.774, 11.004], [0.606, 2.521, 12.413], [-1.915, 3.804, 12.345], [1.918, 5.153, 12.383], [-0.616, 6.397, 12.315], [-3.827, 3.149, 13.81], [-1.312, 1.909, 13.825], [-2.521, 5.768, 13.789], [-0.013, 4.497, 13.805], [0.688, 2.547, 15.202], [-1.952, 3.868, 15.231], [1.92, 5.083, 15.276], [-0.663, 6.372, 15.302]]}}], "notes_on_the_results": {"notes": ["the search could add or remove atoms at the chemical potentials given, as if from a reservoir, and the interface energy includes what that gained; had the two crystals been their only source, with pure elements left over, the same cells would give 4.86 J/m², or less if those elements reacted in turn"]}, "run_times": ["structure search with the learned potential PET-MAD, 4 runs (112 to 203 atoms): 742 to 1,602 s each on 16 vCPUs (AMD EPYC).", "r²SCAN relaxation in our DFT code, 3 runs (112 to 203 atoms): 97 to 593 s each on 16 vCPUs (Intel Xeon).", "r²SCAN single point in our DFT code (112 atoms): 552 s on 16 vCPUs (Intel Xeon).", "r²SCAN single point in our DFT code, 2 runs (115 to 203 atoms): 110 to 240 s each on 16 vCPUs (Intel Xeon)."]}